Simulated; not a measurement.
{"formula": "GaNb4S8", "space_group": "F-43m", "property": "relaxed structure and ground state", "method": {"name": "r²SCAN+D4", "program": "dft", "in_general": "The crystal is relaxed with density functional theory in a plane-wave PAW code, using r²SCAN+D4, with spin. That is r²SCAN, a meta-GGA functional, with the D4 correction for dispersion forces. DFT starts from a learned potential's guess (PET-MAD or PET-OMat) where that lies near the starting structure, and from the starting structure too where the guess goes far. A few collinear magnetic orders are tried wherever a moment survives, and the relaxation keeps the starting symmetry unless such an order lowers it. All this is at 0 K, for perfectly ordered crystals, without zero-point energy, spin–orbit coupling or a Hubbard U. D4 adds an attraction between pairs of atoms, whose strength goes by their elements, their numbers of neighbours and their estimated charges, and a term for triples. For many elements the pairs' strength can change abruptly with the number of neighbours, which put steps of up to 40 meV per atom in the energies of their measured crystals as we scaled the cells. Such steps turned up with Be, Na, Mg, K, Ca, Cr, Mn, Fe, Co, Ni, Rb, Sr, Tc, Ru, Pd, In, Sn, Cs, Ba, Eu, Re, Os, Tl and Pb, though seldom with some of them. Smaller ones, of up to about 7 meV per atom, also turned up with some of the other elements, most often Mo and W."}, "values": {"volume_Å3_per_atom": 19.2, "density_g_per_cm3": 4.64, "formation_energy_eV_per_atom": -1.222, "band_gap_eV": 0.0, "magnetic_order": "none"}, "structure": {"cell": {"a": 9.995}, "sites": [["Ga", "4a", 0, 0, 0], ["Nb", "16e", 0.3947, 0.3947, 0.3947], ["S", "16e", 0.1324, 0.1324, 0.1324], ["S", "16e", 0.6324, 0.6324, 0.6324]], "relaxed_in": "r²SCAN+D4", "starting_structure": "a measured one from the Crystallography Open Database", "before_relaxation": {"space_group": "F-43m", "cell": {"a": 9.985}, "sites": [["Ga", "4a", 0, 0, 0], ["Nb", "16e", 0.3946, 0.3946, 0.3946], ["S", "16e", 0.1329, 0.1329, 0.1329], ["S", "16e", 0.6328, 0.6328, 0.6328]]}}, "measured": ["Measured at 293 K: a = 9.985 Å (Pocha et al., Journal of the American Chemical Society, 2005; COD 4100183). The relaxed volume is 0.3% larger. In the measured cell, the relaxed fractional coordinates put every atom within 0.01 Å of its measured place."], "notes_on_the_results": {"notes": ["Relaxed GaNb₄S₈: space group F-43m, 13 atoms in the primitive cell, 19.20 Å³ per atom, 4.64 g/cm³", "Neighbours: Ga has 4 S at 2.29 Å [GaS₄ tetrahedron]. Nb has 6 S (3 at 2.41 and 3 at 2.65 Å) and 3 Nb at 2.98 Å [NbS₆ octahedron, uneven bonds, angles 78 to 102°]. S1 has 1 Ga at 2.29 Å and 3 Nb at 2.65 Å. S2 has 3 Nb at 2.41 Å.", "Formation energy: −1.222 eV per atom, from α-Ga (space group Cmce), bcc Nb (space group Im-3m) and orthorhombic S₈ (space group Fddd).", "Magnetism: no moments. No lower state came from starting with parallel or opposed spins.", "Band gap (r²SCAN+D4): none, so it is a metal. The density of states at the Fermi level, averaged over about 0.1 eV, is 0.48 per eV per atom."]}, "run_times": {"this_calculation": ["r²SCAN+D4 single point, 8 runs (13 atoms): from 10 s (128 k-points, light settings) to 32 s (5×5×5 k-mesh, spin-polarised, light settings) on 4 vCPUs (Intel Xeon), summing to 2.8 min.", "r²SCAN+D4 single point, 3 runs (26 atoms, 64 k-points, spin-polarised, light settings): 12 to 16 s each on 16 vCPUs, summing to 43 s.", "r²SCAN+D4 relaxation (13 atoms, 6×6×6 k-mesh, 5 steps): 7 s on 16 vCPUs (AMD EPYC).", "r²SCAN+D4 single point with band energies (13 atoms, 6×6×6 k-mesh, bands at 45 k-points): 24 s on 4 vCPUs (Intel Xeon).", "Together these used 26 vCPU-minutes."]}}